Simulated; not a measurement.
{"formula": "C6H10NO5P", "space_group": "P-1", "property": "refractive index and optical absorption", "method": {"name": "r²SCAN+rVV10 by independent particles, moved to HSE06's gap, without excitons, local fields, phonons or spin–orbit coupling", "program": "dft", "known_error": "In our tests on three crystals of molecules or rare-gas atoms the refractive index was 6 to 9% too high, partly because their relaxed cells are denser than the measured ones."}, "notes": ["Local fields, which are strong in a molecule or a molecular ion, would lower the index most along its bonds, and can halve the birefringence, though they hardly changed a carbonate's.", "The onsets rest on HSE06's gap, which is too narrow in such crystals, and leave out excitons, which lower a real edge and so take back much of that error, or reverse it. In our two tests, that gap lay 0.3 and 0.4 eV above the measured edge of absorption.", "Coordinates of k are in the reciprocal axes of the conventional cell.", "The remaining notes are on the crystal's structure and ground state.", "In a crystal of molecules, the gap in r²SCAN+rVV10 was typically 35 to 45% narrower than by G₀W₀ in our tests."], "values": {"refractive_index_at_long_wavelengths": 1.67, "electronic_permittivity": 2.78, "refractive_index_at_589_nm": 1.69, "refractive_index_at_589_nm_by_polarisation": {"at 36° from b": 1.52, "at 56° from a": 1.76, "at 17° from c": 1.8}, "birefringence_at_long_wavelengths": 0.258, "birefringence_at_589_nm": 0.284, "abbe_number": 35, "onset_of_direct_absorption_at_1_per_μm_eV": 4.95, "onset_above_band_gap_eV": 0.1, "onset_of_direct_absorption_at_10_per_μm_eV": 5.27, "direct_absorption_at_589_nm_per_μm": 0, "efficiency_of_an_ideal_solar_cell_0.5_μm_thick_by_direct_absorption_percent": 0.0}, "structure": {"cell": {"a": 7.686, "b": 7.723, "c": 8.227, "alpha": 63.67, "beta": 68.36, "gamma": 69.42}, "sites": [["C", "2i", 0.0161, 0.3288, 0.2779], ["C", "2i", 0.13, 0.0921, 0.7411], ["C", "2i", 0.1471, 0.1319, 0.54], ["C", "2i", 0.157, 0.2271, 0.1703], ["C", "2i", 0.29, 0.0226, 0.4372], ["C", "2i", 0.2965, 0.0723, 0.2514], ["H", "2i", 0.0995, 0.5507, 0.7704], ["H", "2i", 0.081, 0.9537, 0.8297], ["H", "2i", 0.0947, 0.636, 0.4709], ["H", "2i", 0.1242, 0.7532, 0.1566], ["H", "2i", 0.1581, 0.2657, 0.0265], ["H", "2i", 0.2741, 0.0647, 0.7558], ["H", "2i", 0.3938, 0.9, 0.5051], ["H", "2i", 0.378, 0.3928, 0.6128], ["H", "2i", 0.4092, 0.9891, 0.1703], ["H", "2i", 0.3905, 0.6499, 0.9179], ["P", "2i", 0.4647, 0.556, 0.242], ["O", "2i", 0.0128, 0.2509, 0.7986], ["O", "2i", 0.3223, 0.4831, 0.4291], ["O", "2i", 0.3712, 0.6989, 0.0835], ["O", "2i", 0.4086, 0.3342, 0.74], ["O", "2i", 0.3886, 0.6272, 0.8057], ["N", "2i", 0.0163, 0.28, 0.4563]], "relaxed_in": "r²SCAN+rVV10", "starting_structure": "a measured one from the Crystallography Open Database"}, "ground_state": {"method": "r²SCAN+rVV10", "program": "dft", "energy_above_hull_meV_per_atom": 145, "magnetic_order": "none"}, "notes_on_the_results": {"notes": ["Every transition is moved up by 1.08 eV, which makes the least direct gap 4.95 eV, as in HSE06. The band gap in HSE06 is 4.85 eV, and without phonons nothing is absorbed between the two.", "The transition across r²SCAN+rVV10's least direct gap, at a point near k = (0, 0.07, −0.4), is weak: its Kane energy 2|p|²/m is 0.03 eV, as a mean over polarisations. The first transition at that point whose mean Kane energy is 1 eV or more lies 1.89 eV higher.", "Some polarisation reaches 1 per μm at 4.95 eV, and at 5.35 eV all of them do, a spread of 0.40 eV. The first polarisation lies at 38° from c and the last at 8° from b, 86° apart.", "Up to 12 eV, the mean ε₂, smoothed by 0.1 eV, has peaks of 2.2 at 5.6 eV and 2.4 at 6.6 eV.", "The remaining notes are on the crystal's structure and ground state.", "Its volume ends 7% smaller than in the measured structure from which it began. The calculation leaves out thermal and zero-point expansion."]}, "run_times": {"this_property": ["HSE06 single point with band energies (46 atoms, 3×3×3 k-mesh, bands at 9 k-points): 28 s on 16 vCPUs (AMD EPYC).", "r²SCAN+rVV10 single point with independent-particle optics (46 atoms, 48 k-points, 12-point k-mesh for the optics, 177 bands, k·p interpolation between the k-points): 41 s on 16 vCPUs (AMD EPYC).", "r²SCAN+rVV10 single point with independent-particle optics (46 atoms, 48 k-points, 1 k-point for the optics, 67 empty bands): 23 s on 16 vCPUs (AMD EPYC).", "Together these used 25 vCPU-minutes."]}}